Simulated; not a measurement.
{"fragment": "Cl", "formula": "Cl", "covered_by": "Al*, 4 in the cell, or 2.7 a nm²", "face": "θ-CuAl₂(001)", "about": "Part of a network of reactions for the thermal atomic layer deposition of CuAl2 on itself. The slab was cut from the crystal at rev-vdW-DF2's lattice (a = 6.044, c = 4.870 Å), and is 7.1 Å thick, with its lowest 55% of atoms held and Al outermost. In rev-vdW-DF2 it had the lowest surface energy of 29 endings of 9 low-index faces that aren't polar, each in its smallest cell, at chemical potentials midway between those of the film's equilibria with its two neighbouring solids. In rev-vdW-DF2's tests of this slab with Cl, CO and an adatom, a finer k-mesh than the energies' moved an energy of adsorption by up to 0.07 eV (5.8%), a wider cell (where the site was the same) by 0.02 eV (1.8%), and more held layers by 0.10 eV (8.0%), where the percentages are of those energies' mean size. The film is taken to be this form of the crystal, though it may grow in another, or be amorphous.", "method": "Plane-wave PAW DFT in our DFT code. rev-vdW-DF2 made the structures and vibrations, from starts that learned potentials proposed, and r²SCAN+rVV10, optB88-vdW and RPBE are single points on those structures. optB88-vdW is close kin to rev-vdW-DF2, so their agreement shows little. RPBE has no dispersion, so it binds large fragments too weakly, to the slab and to each other. A star marks what is adsorbed. Energies are electronic, with no zero-point energy unless they say so. PET-MAD ran with D3 dispersion. The slab is Al64Cu24, with its lowest 48 atoms held, in a cell of 1.46 nm² by 25 Å, with a dipole correction. Its k-mesh is 3×3 for structures and 3×3 for energies, which are extrapolated from a Gaussian smearing of 0.2 eV. Each energy had a search for lower electronic states. rev-vdW-DF2's also tested for a magnet, and the other methods have spin only where it found one. In a bond or a structure the slab's atoms are marked (s) and the layer's (l), and z is from the slab's highest atom under the layer alone. Atoms count as bonded within 1.22 times the sum of their covalent radii plus 0.1 Å, and hollows of different stacking aren't told apart. Wavenumbers are with the slab held still, so by the reduced mass the stretch of a bond to one of its atoms is too low, by up to about half where that atom is much the lighter. The layer is held still too, so the stretch of a heavy atom's bond to one of its light atoms can be several times too low. The layer serves as the surface. Its atoms stay near their places in the lowest arrangement found in which all touch the slab, and none of the slab's moves by over about 1.8 Å. Each energy is taken against that layer alone. Whatever the equation names is added to the whole layer. Whether such a layer would form, or last at a process's temperature, isn't tested here.", "the_layer_alone_in_rev-vdW-DF2": {"copies_by_their_bonds": {"Al to 4 Al and 1 Cu": 3, "Al to 3 Al": 1}, "contacts_of_bonding_length_between_copies": {"Al–Al": 2}}, "known_errors": ["Against 9 binding energies of H, O and small molecules on Ru, Rh and Ir, derived from measurements, the mean absolute error was 0.33 eV (29% of the mean size) in rev-vdW-DF2, 0.49 (43%) in r²SCAN+rVV10, 0.33 (29%) in optB88-vdW and 0.29 (25%) in RPBE. In rev-vdW-DF2, all of them were too strong. RPBE's error is mostly that of NH₃ and two alkanes, which it binds too weakly or not at all. In rev-vdW-DF2, 7 differences between them of over 0.2 eV (0.61 on average) were 25% off, and 100% had the right sign. So rev-vdW-DF2 missed our pass mark (0.2 eV and 25%, with differences under 50% off and 85% right in sign). Trends between faces are barely tested. No measured case had a halogen, a precursor or a large ligand, or was on Mo or a compound.", "That check is of clean faces. Among spectators only two values were checked, water's binding among O on Ru and CO's barrier to burning among O on Rh (with 0.44 of a layer, against the measured 0.5), and the mean absolute error was 0.18 eV (20% of the mean size) in rev-vdW-DF2, 0.33 (37%) in r²SCAN+rVV10, 0.18 (21%) in optB88-vdW and 0.27 (30%) in RPBE. These are too few for a pass.", "A lower arrangement may exist. A fragment that is no step's reactant has seldom had such a start.", "Of 161 random states and tops on covered faces, a search twice as long from another seed found one lower by over 0.1 eV for 29 (18%), by 1.12 eV at most, and only a higher one for 25. It found one for 1 of the 2 that had none.", "In 14 random cases with no spin in the narrower cells, VASP's r²SCAN+rVV10 gave the saddles' heights over their two ends within 0.008 eV of this program's on average (1.0% of their mean size), and 0.04 eV at worst."], "search": "The learned potential PET-MAD relaxed 32 starts. Another learned potential relaxed the lowest again, with more starts. DFT relaxed 3 of the proposed structures.", "reaction": "Cl(g) → Cl*", "its_energy_eV": {"covered": {"rev-vdW-DF2": -4.21, "r²SCAN+rVV10": -4.4, "optB88-vdW": -4.21, "RPBE": -3.91, "range": "0.49 eV, 12% of their mean size (0.19 eV without RPBE)", "signs": "agree"}, "clean": {"rev-vdW-DF2": -3.9, "r²SCAN+rVV10": -3.91, "optB88-vdW": -3.94, "RPBE": -3.58}}, "rise_from_the_clean_face_eV": {"rev-vdW-DF2": -0.31, "r²SCAN+rVV10": -0.49, "optB88-vdW": -0.27, "RPBE": -0.33, "range": "0.22 eV, 63% of their mean size (0.22 eV without RPBE)", "signs": "agree"}, "in_rev-vdW-DF2": {"bonded": "Cl to 1 Al", "bonded_on_the_clean_face": "Cl to 1 Al", "bonds_to_the_slab_Å": {"Cl1–Al(l)": [2.14]}, "bader_charge_e": -0.82, "work_function_eV": {"the_layer_alone": 4.35, "with_it": 4.72}, "structure_Å": "Cl1 0.00 0.00 3.89; Al(l) 0.72 -0.62 1.97"}, "run_times": ["a search for a fragment's layers with the learned potential PET-MAD (116 atoms): 3,541 s on 16 vCPUs (AMD EPYC).", "anneals by molecular dynamics, and relaxations with a learned potential, and not DFT (92 atoms): 123 s on one shared H100.", "relaxations with a learned potential, and not DFT, 2 runs (92 to 93 atoms): 1 to 5 s each on one shared H100.", "rev-vdW-DF2 relaxation of a slab in our DFT code, 8 runs (92 to 93 atoms): 60 to 597 s each on 16 vCPUs (AMD EPYC, Intel Xeon).", "rev-vdW-DF2 single point on a slab in our DFT code, with a search for lower electronic states, 4 runs (92 to 93 atoms): 127 to 889 s each on 16 vCPUs (AMD EPYC, Intel Xeon).", "a search for a fragment's poses with the learned potential PET-MAD (93 atoms): 110 s on 16 vCPUs (AMD EPYC).", "r²SCAN+rVV10 single point on a slab in our DFT code, with a search for lower electronic states, 2 runs (92 to 93 atoms): 120 to 270 s each on 16 vCPUs (AMD EPYC, Intel Xeon).", "optB88-vdW single point on a slab in our DFT code, with a search for lower electronic states, 2 runs (92 to 93 atoms): 35 to 39 s each on 16 vCPUs (AMD EPYC).", "RPBE single point on a slab in our DFT code, with a search for lower electronic states, 2 runs (92 to 93 atoms): 54 to 135 s each on 16 vCPUs (Intel Xeon).", "rev-vdW-DF2 force constants of an adsorbate by finite differences in our DFT code (93 atoms): 154 s on 16 vCPUs (AMD EPYC)."]}